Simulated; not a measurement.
{"subject": "Diffusion of Ti in place of Ni, with one Ni vacancy, along the coincidence interface of NiAl(110) with Ta-terminated WC-type TaN(0001)", "series": ["Vacancies, alone or with a guest, diffusing along the coincidence interface of NiAl(110) with Ta-terminated WC-type TaN(0001), in which the moving element changes", "Diffusion of Ti in place of Ni, with one Ni vacancy, along interfaces of NiAl (CsCl type), in which the liner or cap changes"], "method": "Plane-wave PAW r²SCAN, at a cutoff of 510 eV, with no spin–orbit coupling, zero-point energy, tunnelling or entropy. The periodic cell has 296 sites and one defect, 11.8 Å from its images. Its size is fixed, as are the atoms at its second interface, 12.5 Å away through the NiAl and 11.0 Å on the other side. The perfect crystal's cell has 128 sites, and meshes that are about as dense. A learned potential proposed the defect's forms and the hops between them, some of several atoms at once, from 4.5 Å into the NiAl, where heights are negative, to 1.0 Å beyond the interface. The guest wasn't tried on the sites of the TaN or inside that, where it may lie lower. An optimiser of ours then relaxed on r²SCAN's forces the forms that might be lowest, and the forms and saddles of the lowest routes, aiming at 0.03 eV/Å, on 3 k-points and with a Gaussian smearing of 0.25 eV. Those runs had no spin. It passed by those of the host's hops that the potential, corrected by the case's DFT results, put about 0.3 eV or more under their route's top. For some lesser hop it found only a path that stays under the route's top, and no saddle. Hops in which atoms pass from site to site in a ring round the cell, or that take an antisite about half its width from the rest of the defect, were left out. Each relaxed hop was traced from end to end, in steps that move no atom by more than about 1 Å, so a short one may have no points but its ends and its top. No frequencies were calculated. Each energy is a single point on 17 k-points, with a search for lower electronic states, extrapolated from a smearing of 0.15 eV. There the program solves a few k-points and interpolates to the rest, and the search's trials take a coarser mesh. The other methods are such single points on r²SCAN's deciding structures, on 17 k-points, scaled to their own volume of NiAl: PBEsol (480 eV, lengths × 0.9993) and RPBE (480 eV, lengths × 1.0186). Lengths, charges and moments are r²SCAN's. A route is a chain of hops that carries Ti on without end, at least partly along the named direction, and its migration barrier is its highest point over that defect's lowest form. A guest and its vacancy or extra atom travel together, within about half the cell's width, so routes on which they part are left out. Of the host's atoms only Ni was sent from site to site, so forms and routes with antisites weren't sought, though any that turned up count. They could raise or lower the barrier. Each migration barrier counts from the lowest state in its own cell, so where the interface binds the mover it can have a higher one than the crystal and still carry more.", "known_errors": "In random cases without a gap, a second search, twice as hard and on another potential, changed the easiest direction's value by 0.03 eV on average (2% of the mean value), and by over 0.1 eV in 4 of 32, and the other direction's by 0.02 eV on average (1% of the mean value), and by over 0.1 eV in 3 of 32. In tests, mostly of metals' grain boundaries, a new search in a cell of about twice the area changed the easiest direction's value by 0.15 eV on average (8% of the mean value), and by over 0.1 eV in 7 of 12, and the other direction's by 0.13 eV on average (6% of the mean value), and by over 0.1 eV in 3 of 11. One ordered boundary or interface at 0 K isn't a real one, which is more disordered and has many routes. ", "lab_check": "This sort missed its lab check, of activation energies along wires' interfaces. Differences between liners or caps were off by 0.39 eV, or 128% of their measured size. Real liners and caps are often amorphous, and ours are crystals.", "clean_interface": {"method": "r²SCAN", "surface_cells_of_wire_and_partner": [13, 20], "angle_between_their_shortest_lattice_vectors_deg": 16.1, "wire_strain_percent": 0, "partner_principal_strains_percent": [1.5, -0.6], "wire_thickness_A": 12.5, "partner_thickness_A": 11.0, "wire_atoms_in_a_full_layer": 26, "wire_atoms_added_at_the_interface": 0, "wires_outer_layers": [{"atoms": 26, "spacing_from_the_partners_first_layer_A": 2.31}], "pairs_across_the_interface": {"Al-N": {"shortest_A": 3.79}, "Al-Ta": {"shortest_A": 2.63, "within_3.49_A": {"pairs_per_nm2": 24.5, "mean_A": 2.92}}, "Ni-N": {"shortest_A": 3.62}, "Ni-Ta": {"shortest_A": 2.47, "within_3.53_A": {"pairs_per_nm2": 26.5, "mean_A": 2.9}}}, "work_of_separation_J_m2": 4.13, "work_of_parting_one_layer_within_the_wire_J_m2": 3.11, "found_by": "learned potentials' searches over translations and the number of the wire's formula units, with the lowest forms relaxed in r²SCAN. The orientation and termination were chosen, and the interface was kept sharp."}, "doubts": ["Some of these results are doubtful; see the notes after them."], "in_the_perfect_crystal": [{"defect": "Ti in place of Ni, with one Ni vacancy", "searched": {"PET-MAD": {"starts": 20, "forms": 4, "paths": 14}, "r²SCAN": {"forms": 2, "paths": 2}}, "forms": [{"form": "A", "Ti": {"neighbours_A": {"Al": [2.6, 2.6, 2.61, 2.61, 2.61, 2.61, 2.62, 2.62], "Ni": [2.79, 2.79, 2.8, 2.81, 2.84, 2.85]}, "next_atom_beyond_those_A": 4.03, "Voronoi_volume_A3": 13.0, "from_the_nearest_Ni_site_A": 0.03, "Bader_charge_e": 0.93, "moment_muB": 0.74}, "emptiest_Ni_site_before_it_was_emptied": {"neighbours_A": {"Al": [2.48, 2.48, 2.48, 2.48, 2.48, 2.48, 2.48, 2.48], "Ni": [2.86, 2.86, 2.86, 2.86, 2.86, 2.86]}, "next_atom_beyond_those_A": 4.05, "Voronoi_volume_A3": 11.7}, "nearest_atom_to_that_site_now_A": 2.34, "Ti_to_that_A": 4.02, "over_the_lowest_form_eV": {"r²SCAN": 0.0}}, {"form": "B", "Ti": {"neighbours_A": {"Al": [2.58, 2.58, 2.58, 2.58, 2.62, 2.63, 2.63, 2.63], "Ni": [2.72, 2.78, 2.78, 2.79, 2.79]}, "next_atom_beyond_those_A": 4.0, "Voronoi_volume_A3": 13.0, "from_the_nearest_Ni_site_A": 0.12, "Bader_charge_e": 0.84, "moment_muB": 0.58}, "emptiest_Ni_site_before_it_was_emptied": {"neighbours_A": {"Al": [2.48, 2.48, 2.48, 2.48, 2.48, 2.48, 2.48, 2.48], "Ni": [2.86, 2.86, 2.86, 2.86, 2.86, 2.86]}, "next_atom_beyond_those_A": 4.05, "Voronoi_volume_A3": 11.7}, "nearest_atom_to_that_site_now_A": 2.42, "Ti_to_that_A": 2.99, "over_the_lowest_form_eV": {"r²SCAN": 0.55}}], "main_hops": [{"hop": 1, "between_forms": ["B", "B"], "atoms_that_move_A": [["Ti", 3.11]], "Ti_at_the_top": {"neighbours_A": {"Al": [2.44, 2.44, 2.44, 2.44]}, "next_atom_beyond_those_A": 3.17, "Voronoi_volume_A3": 16.7}, "top_over_its_two_ends_eV": {"r²SCAN": [1.26, 1.26]}, "top_over_the_lowest_form_eV": {"r²SCAN": 1.81}}, {"hop": 2, "between_forms": ["A", "B"], "atoms_that_move_A": [["Ni", 2.97]], "Ni_at_the_top": {"neighbours_A": {"Al": [2.18, 2.21, 2.33, 2.37]}, "next_atom_beyond_those_A": 2.84, "Voronoi_volume_A3": 15.3, "moment_muB": 0.06}, "top_over_its_two_ends_eV": {"r²SCAN": [2.87, 2.32]}, "top_over_the_lowest_form_eV": {"r²SCAN": 2.87}}], "lowest_route_in_any_direction": {"hops_in_a_repeat": 5, "repeat_A": 2.86, "highest_hop": 2, "migration_barrier_eV": {"r²SCAN": 2.87, "PBEsol": 2.73, "RPBE": 2.47}}}], "at_the_interface": [{"defect": "Ti in place of Ni, with one Ni vacancy", "searched": {"PET-MAD": {"starts": 292, "forms": 329, "paths": 932}, "r²SCAN": {"forms": 86, "paths": 32, "further_tops_looked_at": 22}}, "forms": [{"form": "A", "Ti": {"height_A": -0.99, "neighbours_A": {"Ni": [2.5, 2.84, 2.88, 3.13], "Al": [2.65, 2.68, 2.69, 2.7, 2.76, 2.8], "Ta": [2.77, 2.79, 2.8]}, "next_atom_beyond_those_A": 3.96, "Voronoi_volume_A3": 14.4, "from_the_nearest_Ni_site_A": 0.22}, "emptiest_Ni_site_before_it_was_emptied": {"height_A": -1.25, "neighbours_A": {"Al": [2.38, 2.41, 2.46, 2.47, 2.56, 2.61], "Ta": [2.47], "Ni": [2.71, 2.76, 2.81]}, "next_atom_beyond_those_A": 3.08, "Voronoi_volume_A3": 12.8}, "nearest_atom_to_that_site_now_A": 1.94, "Ti_to_that_A": 3.8, "over_the_lowest_form_eV": {"r²SCAN": 0.0}}, {"form": "B", "Ti": {"height_A": -2.53, "neighbours_A": {"Ni": [2.48, 2.49, 2.64, 3.09], "Al": [2.59, 2.64, 2.66, 2.73, 2.75, 2.77, 2.94, 3.08]}, "next_atom_beyond_those_A": 3.14, "Voronoi_volume_A3": 14.3, "from_the_nearest_Ni_site_A": 0.88}, "emptiest_Ni_site_before_it_was_emptied": {"height_A": -0.98, "neighbours_A": {"Al": [2.36, 2.39, 2.47, 2.55, 2.55, 2.91], "Ni": [2.48], "Ta": [2.48, 2.8]}, "next_atom_beyond_those_A": 3.03, "Voronoi_volume_A3": 12.9}, "nearest_atom_to_that_site_now_A": 0.72, "Ti_to_that_A": 3.31, "host_atoms_well_off_their_sites": 1, "over_the_lowest_form_eV": {"r²SCAN": 0.78}}, {"form": "C", "Ti": {"height_A": -1.04, "neighbours_A": {"Al": [2.58, 2.68, 2.68, 2.69, 2.72, 2.82], "Ni": [2.66, 2.82, 2.86], "Ta": [2.68, 2.75, 3.07]}, "next_atom_beyond_those_A": 3.47, "Voronoi_volume_A3": 14.7, "from_the_nearest_Ni_site_A": 0.22}, "emptiest_Ni_site_before_it_was_emptied": {"height_A": -3.2, "neighbours_A": {"Al": [2.46, 2.46, 2.47, 2.47, 2.48, 2.48, 2.48, 2.49], "Ni": [2.74, 2.85, 2.93, 2.94, 3.02, 3.03]}, "next_atom_beyond_those_A": 3.94, "Voronoi_volume_A3": 11.8}, "nearest_atom_to_that_site_now_A": 2.32, "Ti_to_that_A": 3.19, "over_the_lowest_form_eV": {"r²SCAN": 1.17}}, {"form": "D", "Ti": {"height_A": -2.8, "neighbours_A": {"Ni": [2.43, 2.74, 3.0, 3.07], "Al": [2.57, 2.61, 2.63, 2.65, 2.66, 2.71, 2.77, 2.84]}, "next_atom_beyond_those_A": 3.15, "Voronoi_volume_A3": 14.0, "from_the_nearest_Ni_site_A": 0.59}, "emptiest_Ni_site_before_it_was_emptied": {"height_A": -3.34, "neighbours_A": {"Al": [2.34, 2.4, 2.42, 2.46, 2.46, 2.53, 2.53, 2.59], "Ni": [2.76, 2.77, 2.83, 2.91]}, "next_atom_beyond_those_A": 2.97, "Voronoi_volume_A3": 11.6}, "nearest_atom_to_that_site_now_A": 2.25, "Ti_to_that_A": 2.81, "host_atoms_well_off_their_sites": 2, "over_the_lowest_form_eV": {"r²SCAN": 2.25}}, {"form": "E", "Ti": {"height_A": -3.2, "neighbours_A": {"Al": [2.59, 2.6, 2.6, 2.61, 2.61, 2.62, 2.63, 2.63], "Ni": [2.67, 2.81, 2.88, 2.89, 2.89]}, "next_atom_beyond_those_A": 3.89, "Voronoi_volume_A3": 13.3, "from_the_nearest_Ni_site_A": 0.05, "moment_muB": 0.81}, "emptiest_Ni_site_before_it_was_emptied": {"height_A": -1.07, "neighbours_A": {"Al": [2.42, 2.45, 2.55, 2.56, 2.65, 2.68], "Ta": [2.64, 2.72], "Ni": [2.81, 2.83, 2.84, 3.02]}, "next_atom_beyond_those_A": 3.2, "Voronoi_volume_A3": 13.4}, "nearest_atom_to_that_site_now_A": 2.19, "Ti_to_that_A": 3.03, "over_the_lowest_form_eV": {"r²SCAN": 2.86}}], "main_hops": [{"hop": 1, "between_forms": ["E", "C"], "atoms_that_move_A": [["Ti", 3.2]], "Ti_at_the_top": {"height_A": -2.13, "neighbours_A": {"Al": [2.42, 2.44, 2.48, 2.53], "Ni": [2.77]}, "next_atom_beyond_those_A": 3.09, "Voronoi_volume_A3": 17.2}, "top_over_its_two_ends_eV": {"r²SCAN": [1.28, 2.97]}, "top_over_the_lowest_form_eV": {"r²SCAN": 4.14}}, {"hop": 2, "between_forms": ["D", "B"], "atoms_that_move_A": [["Ni", 2.64], ["Al", 2.05], ["Ni", 1.55], ["Al", 0.98]], "Ni_at_the_top": {"height_A": -2.49, "neighbours_A": {"Al": [2.17, 2.24, 2.24, 2.41]}, "next_atom_beyond_those_A": 2.75, "Voronoi_volume_A3": 14.5, "moment_muB": 0.05}, "top_over_its_two_ends_eV": {"r²SCAN": [2.14, 3.6]}, "top_over_the_lowest_form_eV": {"r²SCAN": 4.39}}], "lowest_route_along_[001]": {"hops_in_a_repeat": 35, "repeat_A": {"[001]": 8.59, "[1-10]": 8.1}, "highest_hop": 2, "migration_barrier_eV": {"r²SCAN": 4.39, "PBEsol": 4.14, "RPBE": 3.78}}, "lowest_route_along_[1-10]": {"hops_in_a_repeat": 35, "repeat_A": {"[001]": 8.59, "[1-10]": 8.1}, "highest_hop": 2, "migration_barrier_eV": {"r²SCAN": 4.39, "PBEsol": 4.14, "RPBE": 3.78}}}], "result": {"in the perfect crystal": {"migration_barrier_eV": {"r²SCAN": 2.87, "PBEsol": 2.73, "RPBE": 2.47}}, "along [001]": {"migration_barrier_eV": {"r²SCAN": 4.39, "PBEsol": 4.14, "RPBE": 3.78}}, "along [1-10]": {"migration_barrier_eV": {"r²SCAN": 4.39, "PBEsol": 4.14, "RPBE": 3.78}}, "segregation_energy_eV_negative_if_bound": {"r²SCAN": -1.68, "PBEsol": -1.56, "RPBE": -1.49}, "easiest_top_over_the_lowest_state_in_the_perfect_crystal_eV": {"r²SCAN": 2.71, "PBEsol": 2.58, "RPBE": 2.29}, "easiest_direction_less_the_perfect_crystal_eV": {"r²SCAN": 1.52, "PBEsol": 1.4, "RPBE": 1.31}, "agreement": "The methods agree on the sign. In r²SCAN, PBEsol and RPBE the migration barrier is higher along the interface. They span 0.21 eV, or 14% of the largest.", "with_the_segregation_energy_counted": {"about": "That difference plus the segregation energy is the change in the activation energy of the flux that this defect carries, while it's dilute and in equilibrium with the perfect crystal. A strongly bound one soon fills its sites, and then gains less. Another defect may carry more.", "easiest_direction_less_the_perfect_crystal_eV": {"r²SCAN": -0.16, "PBEsol": -0.15, "RPBE": -0.18}, "agreement": "The methods agree on the sign. In r²SCAN, PBEsol and RPBE that flux has a lower activation energy along the interface. They span 0.03 eV, or 17% of the largest."}, "log10_rates": {"about": "The common logarithm of (kT/h) exp(−E/kT), per second, with that migration barrier as E. The prefactor is assumed, and entropies and correlation are left out, so it may be off by a few powers of ten. It's for a defect that is already there.", "at_100_C": {"easiest direction": {"r²SCAN": -46.4, "PBEsol": -43.0, "RPBE": -38.2, "spread": 8.2}, "perfect crystal": {"r²SCAN": -25.9, "PBEsol": -24.0, "RPBE": -20.5, "spread": 5.4}}, "at_400_C": {"easiest direction": {"r²SCAN": -19.7, "PBEsol": -17.8, "RPBE": -15.2, "spread": 4.5}, "perfect crystal": {"r²SCAN": -8.3, "PBEsol": -7.3, "RPBE": -5.3, "spread": 3.0}}}}, "structures": {"of": "Ti in place of Ni, with one Ni vacancy, at the interface, relaxed in r²SCAN", "cell_A": [[-8.5906, 8.0993, 0.0], [-5.7271, -12.149, 0.0], [-0.0582, 0.4346, 23.472]], "interface_at_z_A": 11.74, "symbols": "Al Al Al Al Al Al Al Al Al Al Al Al Al N N N N N N N N N N N N N N N N N N N N Ta Ta Ta Ta Ta Ta Ta Ta Ta Ta Ta Ta Ta Ta Ta Ta Ta Ta Ta Ta Ni Ni Ni Ni Ni Ni Ni Ni Ni Ni Ni Ni Ni Al Al Al Al Al Al Al Al Al Al Al Al Al Al Al Al Al Al Al Al Al Al Al Al Al Al Al Al Al Al Al Al Al Al Al Al Al Al Al Al Al Al Al Al Al Al Al Al Al Al Al Al Al Al Al Al Al Al Al Al Al Al Al Al Al Ta Ta Ta Ta Ta Ta Ta Ta Ta Ta Ta Ta Ta Ta Ta Ta Ta Ta Ta Ta N N N N N N N N N N N N N N N N N N N N Ta Ta Ta Ta Ta Ta Ta Ta Ta Ta Ta Ta Ta Ta Ta Ta Ta Ta Ta Ta N N N N N N N N N N N N N N N N N N N N Ta Ta Ta Ta Ta Ta Ta Ta Ta Ta Ta Ta Ta Ta Ta Ta Ta Ta Ta Ta Ni Ni Ni Ni Ni Ni Ni Ni Ni Ni Ni Ni Ni Ni Ni Ni Ni Ni Ni Ni Ni Ni Ni Ni Ni Ni Ni Ni Ni Ni Ni Ni Ni Ni Ni Ni Ni Ni Ni Ni Ni Ni Ni Ni Ni Ni Ni Ni Ni Ni Ni Ni Ni Ni Ni Ni Ni Ni Ni Ni Ni Ni Ni Ti", "lowest_form_A": [[3.98, 1.94, 0.38], [3.86, 6.14, 0.37], [6.63, -1.96, 0.76], [6.76, 2.29, 0.41], [6.88, 6.43, 0.41], [6.65, 10.15, 0.38], [9.5, -2.37, 0.36], [9.32, 2.02, 0.49], [9.72, 6.19, 0.52], [3.87, -1.6, 0.38], [12.14, 1.88, 0.44], [12.32, 5.94, 0.4], [9.38, -5.87, 0.36], [4.22, 6.55, 20.05], [7.08, 7.33, 20.07], [3.52, 3.7, 20.08], [6.37, 4.5, 20.1], [9.24, 5.31, 20.11], [2.79, 0.86, 20.07], [5.66, 1.66, 20.1], [8.54, 2.48, 20.09], [11.43, 3.31, 20.09], [7.81, 10.17, 20.08], [4.94, -1.16, 20.11], [7.82, -0.34, 20.09], [10.7, 0.48, 20.05], [4.97, 9.37, 20.08], [9.96, 8.14, 20.08], [7.13, -3.19, 20.1], [9.97, -2.36, 20.05], [12.12, 6.14, 20.08], [9.26, -5.2, 20.05], [5.68, 12.22, 20.07], [3.76, 8.17, 21.52], [6.63, 8.91, 21.55], [3.02, 5.34, 21.52], [5.82, 6.12, 21.52], [8.69, 6.94, 21.54], [2.3, 2.49, 21.53], [5.16, 3.28, 21.54], [8.04, 4.05, 21.6], [10.93, 4.97, 21.6], [1.61, -0.35, 21.52], [4.39, 0.44, 21.56], [7.35, 1.25, 21.55], [10.27, 2.1, 21.53], [13.14, 2.91, 21.53], [3.75, -2.44, 21.5], [6.64, -1.56, 21.6], [9.51, -0.69, 21.48], [5.93, -4.38, 21.54], [8.85, -3.58, 21.54], [8.06, -6.39, 21.52], [2.24, 0.24, 0.31], [2.59, 3.9, 0.33], [5.13, -3.79, 0.32], [5.72, 0.19, 0.23], [5.4, 4.26, 0.3], [5.15, 8.22, 0.25], [7.6, -4.04, 0.21], [8.22, -0.26, 0.26], [8.16, 4.39, 0.48], [8.35, 8.36, 0.34], [10.76, -0.13, 0.26], [10.86, 3.87, 0.51], [13.75, 3.96, 0.28], [3.88, 4.08, 2.37], [12.35, -0.01, 2.37], [6.72, 0.05, 2.48], [6.71, 4.15, 2.46], [6.71, 8.21, 2.38], [0.91, 0.03, 2.36], [9.5, -0.03, 2.41], [9.49, 4.08, 2.52], [9.55, 8.16, 2.46], [3.86, 0.1, 2.4], [12.36, 4.01, 2.43], [6.6, -4.06, 2.46], [9.5, -4.09, 2.39], [3.82, 6.09, 4.39], [12.39, 2.02, 4.45], [6.66, 2.02, 4.53], [6.66, 6.09, 4.48], [6.68, 10.14, 4.41], [0.95, 2.03, 4.4], [9.48, 2.02, 4.53], [9.52, 6.07, 4.53], [3.76, -2.02, 4.52], [3.82, 2.03, 4.42], [6.67, -6.09, 4.49], [6.65, -2.04, 4.5], [9.56, -2.04, 4.45], [3.81, 8.09, 6.42], [12.4, 4.04, 6.45], [6.62, 4.01, 6.56], [6.67, 8.06, 6.46], [0.95, -0.03, 6.42], [9.58, -4.07, 6.41], [9.52, 4.03, 6.56], [9.5, 8.05, 6.55], [3.78, -0.05, 6.48], [3.78, 4.02, 6.46], [6.67, -4.08, 6.49], [6.64, -0.03, 6.54], [9.49, -0.0, 6.46], [12.44, 1.99, 8.47], [6.73, -6.09, 8.48], [6.59, 5.97, 8.56], [6.63, 10.0, 8.54], [0.94, 1.92, 8.49], [9.58, -2.05, 8.4], [9.56, 6.02, 8.57], [3.77, -2.16, 8.57], [3.76, 1.9, 8.54], [3.73, 5.99, 8.48], [6.68, -2.06, 8.5], [6.6, 1.99, 8.58], [9.56, 2.07, 8.55], [12.46, 4.24, 10.51], [6.95, -4.24, 10.48], [6.6, 7.7, 10.6], [0.72, -0.12, 10.43], [9.63, -4.38, 10.55], [9.63, 0.41, 10.6], [9.55, 8.12, 10.58], [3.66, -0.42, 10.57], [3.67, 3.85, 10.58], [3.74, 8.04, 10.21], [6.48, 0.0, 10.57], [6.49, 4.19, 10.59], [9.67, 3.89, 10.58], [3.78, 8.19, 12.83], [6.65, 9.03, 12.93], [3.08, 5.35, 12.88], [5.99, 6.14, 12.89], [8.75, 6.96, 12.91], [2.34, 2.55, 12.88], [5.2, 3.34, 12.92], [8.04, 4.11, 12.9], [10.9, 4.93, 12.87], [1.69, -0.31, 12.88], [4.51, 0.53, 12.91], [7.34, 1.26, 12.88], [10.16, 2.08, 12.88], [13.1, 2.9, 12.86], [3.76, -2.34, 12.88], [6.58, -1.56, 12.92], [9.51, -0.76, 12.97], [5.81, -4.35, 12.88], [8.74, -3.59, 12.92], [8.06, -6.42, 12.77], [4.27, 6.54, 14.32], [7.12, 7.38, 14.38], [3.54, 3.73, 14.36], [6.41, 4.52, 14.38], [9.26, 5.33, 14.35], [2.83, 0.9, 14.35], [5.69, 1.7, 14.36], [8.53, 2.49, 14.35], [11.4, 3.3, 14.32], [7.84, 10.21, 14.36], [4.96, -1.13, 14.36], [7.82, -0.35, 14.36], [10.69, 0.49, 14.34], [4.97, 9.4, 14.33], [9.95, 8.18, 14.36], [7.08, -3.18, 14.35], [9.98, -2.38, 14.37], [12.11, 6.14, 14.3], [9.25, -5.21, 14.33], [5.68, 12.24, 14.3], [3.77, 8.17, 15.75], [6.63, 8.98, 15.78], [3.06, 5.34, 15.77], [5.92, 6.15, 15.78], [8.78, 6.95, 15.78], [2.34, 2.5, 15.77], [5.2, 3.31, 15.78], [8.07, 4.12, 15.78], [10.93, 4.92, 15.76], [1.62, -0.32, 15.76], [4.48, 0.48, 15.78], [7.35, 1.28, 15.78], [10.21, 2.09, 15.77], [13.07, 2.91, 15.75], [3.76, -2.35, 15.78], [6.62, -1.55, 15.79], [9.5, -0.74, 15.78], [5.91, -4.39, 15.77], [8.77, -3.58, 15.77], [8.06, -6.41, 15.73], [4.24, 6.55, 17.2], [7.11, 7.35, 17.22], [3.53, 3.71, 17.21], [6.4, 4.52, 17.23], [9.26, 5.32, 17.23], [2.81, 0.88, 17.21], [5.68, 1.68, 17.23], [8.54, 2.49, 17.22], [11.41, 3.31, 17.21], [7.82, 10.19, 17.21], [4.96, -1.15, 17.23], [7.82, -0.34, 17.23], [10.69, 0.48, 17.2], [4.96, 9.38, 17.2], [9.97, 8.16, 17.22], [7.1, -3.18, 17.22], [9.97, -2.37, 17.21], [12.12, 6.14, 17.2], [9.25, -5.2, 17.2], [5.67, 12.22, 17.19], [3.77, 8.17, 18.64], [6.62, 8.97, 18.66], [3.05, 5.33, 18.64], [5.91, 6.13, 18.66], [8.77, 6.93, 18.67], [2.33, 2.49, 18.65], [5.19, 3.3, 18.67], [8.06, 4.11, 18.68], [10.92, 4.92, 18.67], [1.61, -0.34, 18.65], [4.48, 0.46, 18.67], [7.34, 1.28, 18.67], [10.21, 2.1, 18.66], [13.07, 2.9, 18.65], [3.76, -2.37, 18.66], [6.62, -1.56, 18.68], [9.49, -0.74, 18.64], [5.91, -4.39, 18.66], [8.77, -3.58, 18.65], [8.06, -6.41, 18.64], [2.39, 2.06, 2.34], [10.94, -2.08, 2.34], [5.16, -1.97, 2.57], [5.35, 2.09, 2.43], [5.3, 6.15, 2.37], [5.2, 10.14, 2.38], [8.14, -2.06, 2.53], [8.08, 2.07, 2.54], [8.15, 6.16, 2.5], [2.43, -1.92, 2.38], [10.85, 2.01, 2.51], [10.97, 6.06, 2.53], [8.02, -6.09, 2.41], [2.41, 4.04, 4.39], [10.95, 0.02, 4.42], [5.23, -0.01, 4.48], [5.25, 4.06, 4.47], [5.25, 8.13, 4.38], [13.83, 4.04, 4.42], [8.08, -0.04, 4.5], [8.07, 4.06, 4.55], [8.1, 8.09, 4.46], [2.37, 0.03, 4.38], [10.93, 4.03, 4.51], [5.2, -4.04, 4.51], [8.09, -4.05, 4.44], [10.99, -2.0, 6.4], [10.96, 2.0, 6.49], [5.19, 1.98, 6.51], [5.21, 6.05, 6.48], [5.26, 10.11, 6.46], [8.14, -6.07, 6.46], [8.06, 2.0, 6.58], [8.07, 6.01, 6.56], [2.35, -2.06, 6.53], [2.38, 1.98, 6.45], [10.96, 6.06, 6.52], [5.21, -2.08, 6.54], [8.1, -2.07, 6.47], [10.89, -0.0, 8.38], [11.06, 4.04, 8.53], [5.1, 3.95, 8.56], [5.25, 8.0, 8.41], [13.82, 3.99, 8.4], [8.22, -4.06, 8.46], [8.07, 4.02, 8.61], [8.04, 7.96, 8.59], [2.31, -0.12, 8.5], [2.34, 3.94, 8.49], [5.28, -4.12, 8.56], [5.15, -0.09, 8.54], [8.12, 0.01, 8.63], [11.4, 2.12, 10.69], [11.03, 6.17, 10.62], [4.73, 5.99, 10.75], [5.27, 9.81, 10.67], [8.29, 5.88, 10.63], [7.79, 9.93, 10.71], [2.4, 1.62, 10.57], [10.78, -1.93, 10.59], [5.46, -2.23, 10.6], [5.14, 1.92, 10.68], [7.93, 2.21, 10.62], [8.28, -1.93, 10.74]], "top_of_the_easiest_route_A": [[3.98, 1.94, 0.38], [3.86, 6.14, 0.37], [6.63, -1.96, 0.76], [6.76, 2.29, 0.41], [6.88, 6.43, 0.41], [6.65, 10.15, 0.38], [9.5, -2.37, 0.36], [9.32, 2.02, 0.49], [9.72, 6.19, 0.52], [3.87, -1.6, 0.38], [12.14, 1.88, 0.44], [12.32, 5.94, 0.4], [9.38, -5.87, 0.36], [4.22, 6.55, 20.05], [7.08, 7.33, 20.07], [3.52, 3.7, 20.08], [6.37, 4.5, 20.1], [9.24, 5.31, 20.11], [2.79, 0.86, 20.07], [5.66, 1.66, 20.1], [8.54, 2.48, 20.09], [11.43, 3.31, 20.09], [7.81, 10.17, 20.08], [4.94, -1.16, 20.11], [7.82, -0.34, 20.09], [10.7, 0.48, 20.05], [4.97, 9.37, 20.08], [9.96, 8.14, 20.08], [7.13, -3.19, 20.1], [9.97, -2.36, 20.05], [12.12, 6.14, 20.08], [9.26, -5.2, 20.05], [5.68, 12.22, 20.07], [3.76, 8.17, 21.52], [6.63, 8.91, 21.55], [3.02, 5.34, 21.52], [5.82, 6.12, 21.52], [8.69, 6.94, 21.54], [2.3, 2.49, 21.53], [5.16, 3.28, 21.54], [8.04, 4.05, 21.6], [10.93, 4.97, 21.6], [1.61, -0.35, 21.52], [4.39, 0.44, 21.56], [7.35, 1.25, 21.55], [10.27, 2.1, 21.53], [13.14, 2.91, 21.53], [3.75, -2.44, 21.5], [6.64, -1.56, 21.6], [9.51, -0.69, 21.48], [5.93, -4.38, 21.54], [8.85, -3.58, 21.54], [8.06, -6.39, 21.52], [2.24, 0.24, 0.31], [2.59, 3.9, 0.33], [5.13, -3.79, 0.32], [5.72, 0.19, 0.23], [5.4, 4.26, 0.3], [5.15, 8.22, 0.25], [7.6, -4.04, 0.21], [8.22, -0.26, 0.26], [8.16, 4.39, 0.48], [8.35, 8.36, 0.34], [10.76, -0.13, 0.26], [10.86, 3.87, 0.51], [13.75, 3.96, 0.28], [3.92, 4.11, 2.37], [12.4, 0.01, 2.39], [6.78, 0.1, 2.46], [6.76, 4.19, 2.45], [6.74, 8.23, 2.39], [0.94, 0.06, 2.36], [9.56, 0.02, 2.42], [9.57, 4.14, 2.52], [9.6, 8.22, 2.46], [3.91, 0.14, 2.4], [12.4, 4.05, 2.43], [6.66, -4.0, 2.47], [9.53, -4.06, 2.39], [3.89, 6.15, 4.39], [12.46, 2.08, 4.47], [6.76, 2.11, 4.5], [6.75, 6.17, 4.47], [6.74, 10.21, 4.41], [0.98, 2.11, 4.39], [9.61, 2.11, 4.57], [9.64, 6.17, 4.5], [3.83, -1.92, 4.53], [3.88, 2.11, 4.39], [6.74, -5.99, 4.48], [6.73, -1.92, 4.51], [9.61, -1.96, 4.43], [3.99, 8.16, 6.44], [12.51, 4.18, 6.5], [6.79, 4.14, 6.51], [6.76, 8.17, 6.54], [1.02, 0.12, 6.4], [9.6, -3.93, 6.42], [9.67, 4.14, 6.56], [9.64, 8.22, 6.52], [3.87, 0.1, 6.46], [3.88, 4.12, 6.36], [6.77, -3.92, 6.52], [6.76, 0.12, 6.54], [9.63, 0.13, 6.52], [12.7, 2.33, 8.59], [6.86, -5.85, 8.57], [7.03, 6.08, 8.46], [6.79, 10.19, 8.57], [0.99, 2.24, 8.44], [9.65, -1.88, 8.46], [9.75, 6.2, 8.58], [3.85, -1.89, 8.57], [3.96, 2.13, 8.38], [3.68, 5.92, 8.29], [6.77, -1.8, 8.56], [6.74, 2.14, 8.56], [9.66, 2.21, 8.58], [12.62, 4.44, 10.57], [6.87, -3.48, 10.6], [7.11, 7.78, 10.58], [1.0, 0.72, 10.54], [10.0, -3.61, 10.55], [9.57, 0.58, 10.72], [9.73, 8.22, 10.59], [3.6, 0.1, 10.44], [4.02, 4.45, 10.54], [4.69, 8.75, 10.69], [6.67, 0.06, 10.58], [6.63, 4.34, 10.52], [9.75, 3.9, 10.61], [3.55, 8.13, 12.93], [6.54, 9.01, 12.9], [2.95, 5.3, 12.92], [5.83, 6.17, 12.76], [8.7, 6.99, 12.91], [2.26, 2.47, 12.78], [5.16, 3.33, 12.86], [8.0, 4.14, 12.89], [10.86, 4.92, 12.88], [1.62, -0.42, 12.89], [4.51, 0.47, 12.9], [7.31, 1.29, 12.92], [10.09, 2.08, 12.93], [12.99, 2.81, 12.9], [3.72, -2.36, 12.91], [6.61, -1.6, 12.89], [9.41, -0.83, 12.94], [5.81, -4.4, 12.92], [8.64, -3.61, 12.9], [7.98, -6.47, 12.87], [4.18, 6.53, 14.33], [7.04, 7.35, 14.33], [3.48, 3.68, 14.32], [6.34, 4.54, 14.32], [9.21, 5.33, 14.35], [2.79, 0.86, 14.31], [5.64, 1.69, 14.35], [8.48, 2.5, 14.37], [11.34, 3.29, 14.35], [7.79, 10.17, 14.36], [4.94, -1.16, 14.35], [7.77, -0.35, 14.38], [10.59, 0.47, 14.39], [4.88, 9.36, 14.36], [9.92, 8.17, 14.38], [7.05, -3.2, 14.37], [9.9, -2.4, 14.38], [12.06, 6.12, 14.34], [9.19, -5.24, 14.31], [5.63, 12.18, 14.33], [3.72, 8.15, 15.78], [6.58, 8.96, 15.77], [3.01, 5.31, 15.77], [5.87, 6.14, 15.74], [8.73, 6.94, 15.78], [2.3, 2.47, 15.73], [5.16, 3.3, 15.76], [8.02, 4.12, 15.78], [10.88, 4.92, 15.78], [1.58, -0.35, 15.76], [4.45, 0.46, 15.77], [7.3, 1.28, 15.79], [10.16, 2.09, 15.79], [13.03, 2.89, 15.77], [3.73, -2.37, 15.79], [6.59, -1.56, 15.79], [9.44, -0.76, 15.79], [5.87, -4.4, 15.78], [8.73, -3.61, 15.77], [8.02, -6.44, 15.76], [4.22, 6.53, 17.2], [7.07, 7.34, 17.21], [3.5, 3.69, 17.2], [6.36, 4.51, 17.21], [9.22, 5.32, 17.23], [2.78, 0.86, 17.2], [5.64, 1.68, 17.22], [8.51, 2.49, 17.23], [11.37, 3.3, 17.22], [7.79, 10.18, 17.21], [4.93, -1.16, 17.23], [7.78, -0.35, 17.23], [10.65, 0.47, 17.22], [4.93, 9.37, 17.21], [9.94, 8.15, 17.23], [7.08, -3.18, 17.23], [9.94, -2.38, 17.21], [12.09, 6.13, 17.22], [9.23, -5.22, 17.2], [5.65, 12.2, 17.2], [3.75, 8.16, 18.64], [6.61, 8.96, 18.66], [3.03, 5.32, 18.64], [5.89, 6.12, 18.65], [8.76, 6.93, 18.67], [2.32, 2.48, 18.64], [5.18, 3.29, 18.66], [8.04, 4.1, 18.68], [10.91, 4.92, 18.68], [1.6, -0.35, 18.65], [4.46, 0.46, 18.66], [7.32, 1.27, 18.67], [10.19, 2.09, 18.66], [13.06, 2.9, 18.66], [3.75, -2.38, 18.66], [6.61, -1.56, 18.68], [9.47, -0.75, 18.65], [5.9, -4.4, 18.66], [8.76, -3.58, 18.65], [8.05, -6.42, 18.64], [2.41, 2.08, 2.33], [10.97, -2.05, 2.33], [5.22, -1.92, 2.59], [5.39, 2.13, 2.43], [5.34, 6.17, 2.38], [5.23, 10.17, 2.39], [8.19, -2.0, 2.52], [8.16, 2.14, 2.56], [8.21, 6.2, 2.49], [2.46, -1.88, 2.38], [10.91, 2.05, 2.53], [11.03, 6.13, 2.51], [8.04, -6.05, 2.4], [2.44, 4.13, 4.37], [11.02, 0.09, 4.44], [5.32, 0.09, 4.47], [5.35, 4.13, 4.44], [5.33, 8.19, 4.43], [13.88, 4.11, 4.42], [8.19, 0.07, 4.51], [8.2, 4.16, 4.53], [8.18, 8.17, 4.46], [2.42, 0.12, 4.39], [11.05, 4.1, 4.53], [5.3, -3.93, 4.51], [8.14, -3.96, 4.44], [11.01, -1.87, 6.38], [11.18, 2.07, 6.62], [5.34, 2.13, 6.45], [5.36, 6.13, 6.51], [5.36, 10.24, 6.46], [8.18, -5.96, 6.45], [8.19, 2.14, 6.57], [8.27, 6.18, 6.47], [2.4, -1.93, 6.53], [2.44, 2.13, 6.39], [11.09, 6.2, 6.52], [5.32, -1.9, 6.56], [8.18, -1.91, 6.49], [11.16, 4.23, 8.58], [5.33, 4.18, 8.47], [14.04, 4.23, 8.45], [8.24, -3.78, 8.56], [8.27, 4.11, 8.61], [8.27, 8.22, 8.51], [2.38, 0.19, 8.42], [2.46, 4.02, 8.36], [5.41, -3.87, 8.58], [5.29, 0.13, 8.53], [8.28, 0.18, 8.62], [11.5, 2.27, 10.71], [11.26, 6.36, 10.68], [5.21, 7.12, 9.25], [5.7, 10.83, 10.68], [8.32, -5.36, 10.66], [8.55, -1.66, 10.6], [8.54, 5.87, 10.68], [8.07, 10.13, 10.67], [2.67, 2.35, 10.3], [11.46, -1.36, 10.65], [5.05, -1.74, 10.75], [5.24, 2.08, 10.6], [7.92, 2.33, 10.7], [11.3, 0.16, 8.78]]}, "notes_on_the_results": {"doubts": ["For Ti in place of Ni, with one Ni vacancy, at the interface: in this narrow cell it can travel through its periodic image, by a closed row of displaced atoms or by leaving a part of itself behind, which is no lone defect's route. Such forms, and the hops whose proposed paths do so, were set aside. ", "For Ti in place of Ni, with one Ni vacancy, at the interface: its route along [001] passes a form with an atom on another element's site, and such routes weren't sought systematically.", "For Ti in place of Ni, with one Ni vacancy, at the interface: its route along [1-10] passes a form with an atom on another element's site, and such routes weren't sought systematically.", "At the interface a lone Ni vacancy's lowest route passes through antisites in r²SCAN. Those weren't sought systematically beside the guest, so the guest's barrier may be too high, and its values don't compare with that vacancy's."]}, "run_times": ["search for forms and paths on the learned potential PET-MAD, 2 runs (295 atoms): 4,502 to 19,778 s each on 16 vCPUs (AMD EPYC).", "r²SCAN relaxations of forms, paths and saddles in the DFT code, 46 runs (295 atoms): 14 to 467 s each on one H100.", "force constants on the learned potential PET-MAD, from which DFT's optimiser starts, 36 runs (295 atoms): 119 to 736 s each on 8 vCPUs (AMD EPYC, AMD EPYC 9755, Intel Xeon).", "search for forms and paths on the learned potential PET-MAD, 21 runs (127 to 295 atoms): 3 to 4,504 s each on 8 vCPUs (AMD EPYC, AMD EPYC 9755, Intel Xeon).", "r²SCAN single point, with a search for lower electronic states, in the DFT code, 11 runs (127 to 295 atoms): 39 to 142 s each on one H100.", "PBEsol stresses of the perfect crystal, for its lattice, in the DFT code (2 atoms): 5 s on 16 vCPUs (AMD EPYC).", "PBEsol single point, with a search for lower electronic states, in the DFT code, 4 runs (127 to 295 atoms): 23 to 53 s each on one H100.", "RPBE stresses of the perfect crystal, for its lattice, in the DFT code (2 atoms): 7 s on 16 vCPUs (AMD EPYC).", "RPBE single point, with a search for lower electronic states, in the DFT code, 4 runs (127 to 295 atoms): 26 to 57 s each on one H100.", "r²SCAN single point, with a search for lower electronic states, in the DFT code, 2 runs (128 to 296 atoms): 31 to 91 s each on one H200.", "PBEsol single point, with a search for lower electronic states, in the DFT code, 2 runs (128 to 296 atoms): 17 to 43 s each on one H200.", "RPBE single point, with a search for lower electronic states, in the DFT code, 2 runs (128 to 296 atoms): 22 to 45 s each on one H200.", "r²SCAN relaxations of forms, paths and saddles in the DFT code, 4 runs (127 atoms): 290 to 953 s each on 8 vCPUs (AMD EPYC 9755)."]}